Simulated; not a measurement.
{"formula": "K3V2MoO8", "space_group": "P-3m1", "property": "Bader charges", "method": {"name": "r²SCAN+U (U = 1 eV on V and 2.7 eV on Mo), with Bader's analysis of the density", "program": "our DFT code", "known_error": "In our tests on over 100 crystals, our DFT code's and VASP's mean charges of an element differed by 0.01 e in the median, and by about 0.3 e at most, in perchlorates, where our DFT code's match a calculation with all the electrons."}, "notes": ["Sites are numbered by element in the order of the structure's list, and are given only where an element's atoms differ by 0.05 e or more.", "A Bader charge is not an oxidation state: in a salt it's usually smaller, and in an alloy it also counts how the atoms share the space.", "Our own script averages the atoms' charges, and gives any maximum of the density on a bond between two like atoms of a non-metal or metalloid to those atoms.", "The remaining notes are on the crystal's structure and ground state.", "The gap in r²SCAN+U may be too narrow, but a U on Mo or W can also open a gap in a crystal that is really a metal.", "r²SCAN+U can choose the wrong magnetic order, or give one to a crystal that really has none."], "caution": "The crystal's structure or ground state is in some doubt; see the notes after the results.", "structure": {"cell": {"a": 5.742, "c": 7.408}, "sites": [["K", "1a", 0, 0, 0], ["K", "2d", "1/3", "2/3", 0.3198], ["V", "2d", "1/3", "2/3", 0.752], ["Mo", "1b", 0, 0, 0.5], ["O", "2d", "1/3", "2/3", 0.9744], ["O", "6i", 0.1701, 0.8299, 0.669]], "relaxed_in": "r²SCAN+U (U = 1 eV on V and 2.7 eV on Mo)", "starting_structure": "a calculated one from the Alexandria database"}, "values": {"mean_charges_e": {"K": 0.86, "V": 2.24, "Mo": 2.11, "O": -1.15}, "charges_of_unlike_sites_e": {"O1": -1.03, "O2": -1.19}, "mean_basin_volumes_Å3": {"K": 18.5, "V": 7.5, "Mo": 12.1, "O": 16.1}}, "ground_state": {"method": "r²SCAN+U", "program": "our DFT code", "energy_above_hull_meV_per_atom": 0, "magnetic_order": "antiferromagnetic"}, "notes_on_the_results": {"notes": ["The remaining notes are on the crystal's structure and ground state.", "A non-collinear magnetic order, of which none was calculated, is likely to be lower."]}, "run_times": {"this_property": ["Our DFT code, r²SCAN+U single point with Bader charges (28 atoms, 144 k-points, spin-polarised): 2.1 min on 16 vCPUs (Intel Xeon)."]}}